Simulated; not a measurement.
{"formula": "MgNi2In", "space_group": "P4/mmm", "property": "Bader charges", "method": {"name": "r²SCAN, with Bader's analysis of the density", "program": "our DFT code", "known_error": "In our tests on over 100 crystals, our DFT code's and VASP's mean charges of an element differed by 0.01 e in the median, and by about 0.3 e at most, in perchlorates, where our DFT code's match a calculation with all the electrons."}, "notes": ["A Bader charge is not an oxidation state: in a salt it's usually smaller, and in an alloy it also counts how the atoms share the space.", "Our own script averages the atoms' charges, and gives any maximum of the density on a bond between two like atoms of a non-metal or metalloid to those atoms.", "Electrons between the atoms, as in an electride, count as an atom's unless the density has a maximum there."], "caution": "The crystal's structure or ground state is in some doubt; see the notes after the results.", "structure": {"cell": {"a": 4.239, "c": 3.199}, "sites": [["Mg", "1a", 0, 0, 0], ["Ni", "2e", 0, 0.5, 0.5], ["In", "1c", 0.5, 0.5, 0]], "relaxed_in": "r²SCAN", "starting_structure": "a calculated one from the Open Quantum Materials Database"}, "values": {"mean_charges_e": {"Mg": 1.58, "Ni": -0.82, "In": 0.06}, "mean_basin_volumes_Å3": {"Mg": 5.4, "Ni": 17.1, "In": 17.9}}, "ground_state": {"method": "r²SCAN", "program": "our DFT code", "energy_above_hull_meV_per_atom": 39, "magnetic_order": "none", "kind_of_order_is_decided_in_this_method": false}, "notes_on_the_results": {"notes": ["The remaining notes are on the crystal's structure and ground state.", "Another structure of this formula, one from the Materials Project in space group Fm-3m, lies 24 meV per atom below the crystal.", "The magnetic order is undecided, since the lowest states are too close to rank with confidence."]}, "run_times": {"this_property": ["Our DFT code, r²SCAN single point with Bader charges (4 atoms, 3,388 k-points): 19 s on 4 vCPUs (Intel Xeon)."]}}